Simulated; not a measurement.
{"formula": "Ho2Si4CN6", "space_group": "P2_1/c", "property": "point defect", "of": {"defect": "Sm on Ho's site", "site": ["Ho", "4e", 0.1707, 0.0669, 0.9057]}, "method": {"name": "r²SCAN supercell at one k-point, searched from several starting structures in PBEsol, corrected for its size, and set against HSE06's band edges, with the 4f electrons of Sm held in the core, as many as Sm³⁺ has", "program": "VASP 6.6.1, with our DFT code for the band edges and the permittivity, and pydefect 0.10.1 for the correction", "known_error": "This sort of defect wasn't checked systematically, but donors' levels deeper than 0.1 eV were 0.4 eV from measured ones on average, and anion vacancies' 0.6 eV; any level at which the 4f shell of Sm gains or loses an electron is missing, and so is any charge that needs one, and localised holes were up to 0.8 eV too deep; formation energies were 0.5 eV off for Schottky and Frenkel pairs, nearly all in halides, and a like calculation of neutral oxygen vacancies was 0.8 eV off."}, "notes": ["Aligned by the mean electrostatic potential, HSE06's valence-band top lies 0.59 eV below r²SCAN's, and its conduction-band bottom 0.17 eV above r²SCAN's, whose gap is 3.67 eV with the supercell's settings. The 4f electrons of Ho are held in the core, so any band edge, level or trapping that they would bring is left out. Unless it is said below, a deep level stays put while those edges move, so its depth changes by that edge's shift.", "The 4f electrons of Sm are held in the core, so any band edge, level or trapping that they would bring is left out.", "The remaining notes are on the crystal's structure and ground state.", "Ho is calculated as trivalent, with its 4f electrons held in the core, so their moment and levels are left out. Its PAW file is pslibrary's, regenerated with an added f projector that was set by agreement with VASP.", "The gap in r²SCAN is usually too narrow, but the 4f levels that are left out, above all Pr's and Tb's, can really lie inside a wide gap, and make the real one narrower still."], "caution": "Some of these results are doubtful; see the notes after them.", "values": {"host_band_gap_eV": 4.42, "stable_charges": [1, 0], "transition_levels": [{"charges": "+1/0", "above_valence_band_eV": 0.22, "below_conduction_band_eV": 4.21}], "formation_energy_with_fermi_level_at_valence_band_top_eV": {"+1": -0.41, "0": -0.19}, "formation_energy_with_fermi_level_in_mid_gap_eV": -0.19, "growth_for_these_energies": {"favours_the_defect": "most", "chemical_potentials_from_elements_at_0_K_eV": {"Sm": -1.65, "Ho": -2.08}, "in_equilibrium_with": ["solid SiC from the Materials Project", "solid HoN from the Materials Project", "solid Sm₃Si₆N₁₁ from the Materials Project"]}, "unpaired_electrons_outside_4f_shells": {"+1": 1, "0": 0}}, "structure": {"cell": {"a": 5.901, "b": 9.9, "c": 11.839, "beta": 119.6}, "sites": [["Ho", "4e", 0.1552, 0.0877, 0.4175], ["Ho", "4e", 0.1707, 0.0669, 0.9057], ["Si", "4e", 0.1786, 0.2269, 0.6589], ["Si", "4e", 0.2974, 0.7046, 0.8234], ["Si", "4e", 0.3354, 0.7124, 0.5792], ["Si", "4e", 0.4957, 0.521, 0.2502], ["C", "4e", 0.475, 0.7089, 0.247], ["N", "4e", 0.0056, 0.2099, 0.0014], ["N", "4e", 0.021, 0.2388, 0.2466], ["N", "4e", 0.2023, 0.0532, 0.6362], ["N", "4e", 0.2561, 0.5348, 0.7769], ["N", "4e", 0.4409, 0.5445, 0.6009], ["N", "4e", 0.4598, 0.7126, 0.9902]], "relaxed_in": "r²SCAN", "starting_structure": "a calculated one from the Materials Project"}, "ground_state": {"method": "r²SCAN", "program": "our DFT code", "energy_above_hull_meV_per_atom": 0, "magnetic_order_without_4f_moments": "none"}, "notes_on_the_results": {"notes": ["Its formation energy is below zero at every Fermi level, so either the crystal takes up this defect in bulk, or a competing phase that would limit it isn't listed.", "Charges from +2 to −2 were calculated, in a supercell of 104 atoms whose images lie 11.5 Å apart. There, at one mean-value k-point, away from Γ, VASP relaxed 16 defect structures with PBEsol, and then, with r²SCAN, the best at each charge that the defect held. A relaxation stops, often at its first step in the second functional, once it is predicted to gain under 4 meV more in the first or 8 meV in the second, and that gain is counted. One that runs out of steps may have up to 50 meV left. The size correction (after Kumagai and Oba) uses a static permittivity of 14.0 to 18.9 by axis. Of two sites it is on the one that is lowest at a charge of 0, by 0.20 eV in PBEsol. Its other charges were started only there, and on another site its levels may differ.", "At the level (+1/0) the hole is localised on and around one N (one with 1 Ho, 2 Si and 1 Sm neighbours). Its energy is taken from the orbital that it empties, in the distorted cell with that orbital filled, since r²SCAN would spread it out, and moves with the valence-band top from r²SCAN to HSE06. In our tests holes that spread this far over their neighbours came out 0.2 to 0.3 eV too deep in a cell of the usual size.", "At a charge of 0, it has 5 N at 2.39 to 2.62 Å, where Ho had 5 N at 2.31 to 2.53 Å. At a charge of +1 the defect has the localised hole. 32% of its orbital is on one N, with 23% in all on two more N nearby. The first N's 2 bonds to Si, of 1.74 Å, lengthen by 0.01 Å, its bond to Ho, of 2.32 Å, lengthens by 0.04 Å, and its bond to Sm, of 2.40 Å, lengthens by 0.16 Å.", "The following capture's numbers are only for information, and aren't settled, since the carrier is loosely trapped, and in GaN such a one's emission came out 0.8 eV too low. At a charge of +1 the defect can capture an electron from the conduction-band bottom, which frees 4.20 eV. The atoms then move, by 2.0 amu^½ Å in mass-weighted distance, and give 0.55 eV to phonons, so the emission peaks at 3.66 eV. Of that relaxation, 0.22 eV is the correction for the cell's size, mostly for the ions' polarisation beyond it. The motion and its forces are only those within the cell. By the forces that set off that motion, the phonons' mean energy is 71 meV, and so the Huang–Rhys factor is 7.7. That makes the band 0.46 eV wide at half its height in the cold, and 0.50 eV at 300 K. The two states' parabolas cross 6.1 eV up, which is the classical barrier to capture without light. Any error in HSE06's gap passes into these energies.", "N₂ is taken as no richer than at 1000 K and 1 bar, and all else is at 0 K. With the Fermi level less than 0.41 eV above the valence-band top its energy is below zero, so it would form until it had pushed the Fermi level back.", "At a charge of +1 the hole is no deeper than so loose a carrier can come out too deep, so it may not be localised at all. An electron that might trap itself beside it wasn't sought. Only the nearest neighbours are listed, so longer bonds may be left out. HSE06 often makes so wide a gap too narrow, by a few tenths of an eV or, in the widest, by over 2 eV, so levels may lie further from one edge or both than is given, and one just inside the true gap may be missed. The edges' error also passes into the formation energies of charged states, and of those with a shallow or localised carrier."]}, "run_times": {"this_property": ["Our DFT code, r²SCAN single point (52 atoms, 16 k-points): 12 s on 16 vCPUs (Intel Xeon).", "Our DFT code, HSE06 single point with band energies (52 atoms, 8 k-points, bands at 2 k-points): 5.1 min on 16 vCPUs (Intel Xeon).", "Our DFT code, r²SCAN single point with band energies (52 atoms, 45 k-points, bands at 4 k-points): 22 s on 16 vCPUs (Intel Xeon).", "Our DFT code, r²SCAN DFPT Γ-point phonons, permittivity and Born charges with their ground state (52 atoms, 16 k-points, 72-point k-mesh for the field's response in a reduced basis): 91 min on 16 vCPUs (Intel Xeon).", "pydefect, finite-size charge corrections, 19 runs: 2 to 6 s each on 4 vCPUs, summing to 62 s.", "Its runs, timed or not, include those on the perfect crystal, and any on an element, but not those behind its hull of competing phases."]}}